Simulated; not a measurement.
{"formula": "Ru2RhPt6", "space_group": "C2/m", "property": "Mössbauer parameters", "of": {"nucleus": "99Ru"}, "method": {"name": "r²SCAN", "program": "dft", "known_error": "In our tests its isomer shifts missed 11 measured ones by 0.06 mm/s on average, of a range of 1.9."}, "notes": ["The parameters are for atoms at rest. Velocities are for the γ ray of 89.4 keV. The coupling is eQVzz, for the excited level's tabulated quadrupole moment Q of +231 mb (Stone, IAEA, INDC(NDS)-0833, 2021).", "The isomer shift is against Ru metal, from the density at the nucleus by a straight line that is fitted to the measured shifts of 11 sites. Four of those are complex ions, which we calculated in salts of our own choice. We haven't compared this nucleus's calculated couplings with measured ones.", "Spin–orbit coupling is left out, which can move the gradients at and beside Pt. In our tests it moved some heavy elements' by next to nothing, and Bi's in Bi₂Se₃ by over half."], "caution": "Some of these results are doubtful; see the notes after them.", "structure": {"cell": {"a": 14.26, "b": 2.755, "c": 8.242, "beta": 124.99}, "sites": [["Ru", "4i", 0.3277, 0, 0.6572], ["Rh", "2a", 0, 0, 0], ["Pt", "4i", 0.0039, 0, 0.3297], ["Pt", "4i", 0.3314, 0, 0.3355], ["Pt", "4i", 0.3354, 0, 0.9961]], "relaxed_in": "r²SCAN", "starting_structure": "a calculated one from the Alexandria database"}, "values": {"sites": {"Ru": {"isomer_shift_mm_per_s": -0.21, "quadrupole_coupling_mm_per_s": 0.1, "Vzz_1e21_V_per_m2": 1.28, "asymmetry": 0.67, "Vzz_axis": "towards a neighbouring Pt"}}}, "ground_state": {"method": "r²SCAN", "program": "dft", "energy_above_hull_meV_per_atom": 39, "magnetic_order": "none"}, "notes_on_the_results": {"notes": ["At Ru, a coarser mesh of k-points changes the quadrupole coupling by 0.01 mm/s.", "By Löwdin's projections, Ru's d orbitals hold 7.17 electrons, and dxy + dx²−y² − (dxz + dyz)/2 − dz² is +0.05, with z along the axis of Vzz. These counts move charge from anions to cations, so they compare only between sites with like neighbours, and to about 0.03 electron. A positive imbalance makes Vzz more positive, but uneven p orbitals, which aren't counted, often outweigh it."]}, "run_times": {"this_property": ["r²SCAN single point with electric field gradients, 2 runs (9 atoms): 16 s (1,536 k-points) and 39 s (3,000 k-points) on 16 vCPUs (AMD EPYC).", "r²SCAN single point (9 atoms, 648 k-points): 16 s on 16 vCPUs (AMD EPYC).", "Together these used 19 vCPU-minutes."]}}